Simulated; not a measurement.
{"property": "core-level binding energies and their shifts (XPS)", "surface": "bare W(110)", "species": "N2 (nitrogen), adsorbed whole. 2 of its N are each bonded to 3 W of the surface.", "structure_from": "r²SCAN+rVV10 in our DFT code relaxed it, after a search with a learned potential. It's the lowest structure found in which the adsorbate stays whole, and its reactions, which may lead lower, weren't searched for. In that functional it lies at -1.98 eV from the clean slab and the free adsorbate.", "series": ["Core levels after adsorption of light diatomic gases on bare W(110), changing the molecule", "Core levels after adsorption of N2 on the close-packed faces of bare metals, changing the metal", "Core levels after adsorption of N2 on the metals, nitrides and oxides that meet in selective deposition, changing the surface"], "slab": "The slab was cut from the bulk crystal, with 4 atomic layers. The lowest 2 are held at the bulk's places. Here its cell has 64 W and 2 N in all, on 1.13 nm², which makes 0.88 of the added species per nm².", "definition": "A binding energy is the energy that takes one electron out of that atom's core shell, with the other electrons relaxed and the nuclei held, as in the main line of an X-ray photoelectron spectrum (XPS). It counts from the Fermi level. For a shift from a gas, the clean face's work function is added. A shift is this line less the other, so that a positive one is a higher binding energy. Its initial-state part is the change in the depth of the shell's Kohn–Sham level without a hole, and its final-state part is the rest, which is negative where the hole is better screened. Satellites, multiplets and vibrations are left out.", "method": "Plane-wave PAW DFT in VASP 6.6.1, in r²SCAN, RPBE and PBEsol, all on that one structure, with a cutoff of 450 eV, real-space projectors, Gaussian smearing of 0.15 eV, a Γ-centred 3×3 mesh, and the Coulomb kernel cut off across the vacuum. The PAW files are W_sv_GW and N_GW. Each energy is the difference of two self-consistent total energies, with and without the hole (ΔSCF). The hole is spherical and has no spin, and the rest of the core is frozen. The runs have no spin. The electron goes to the Fermi level. Our own classical correction, for a charge and its mirror image with the calculated dipole, takes out the repulsion of the hole's periodic images. Charges are Bader's, from critic2, and count the hole's own. They're only a rough guide to a shift, since a hole makes its atom's basin swell, and the border between two atoms of one element moves easily. So a species' gain of Bader electrons overstates what the hole draws from the slab, most of all where its atom is bonded to the surface. A bond here is a distance within about 0.4 Å of the sum of two covalent radii.", "scale": "The calculation gives only differences, so each functional is made to match one measured line of each element, which no shift depends on: N 1s at 405.52 eV in NH3 gas (as given by Jana and Herbert, 2023); W 4f7/2 at 31.4 eV from the Fermi level in tungsten (as given by the X-Ray Data Booklet).", "known_errors": "Our lab check was on faces of metals, clean and with atoms or small molecules. r²SCAN missed 19 measured shifts of the substrate's own top atoms by 0.07 eV on average, or 20% of their mean size (RPBE by 0.06 eV and PBEsol by 0.06 eV), and by 0.1 at most, and had the right sign in 15 of the 15 of 0.2 eV or more. It missed 34 binding energies by 0.20 eV on average, or 0.05% (RPBE by 0.26 eV and PBEsol by 0.27 eV), and by 0.7 at most. In a change of those from one species or surface to another it missed by 0.29 eV, or 23% of the changes' mean size. That met our own marks. It had no case like this one, with such a species on this sort of substrate, so these values' errors may be larger. On the molecules by which we chose the PAW files, r²SCAN's shifts differed on average from those of all-electron PySCF, whose whole core relaxes, by 0.04 eV for N (1%; 8 molecules; 0.02 eV in the final-state part alone) and 0.07 eV for W (1%; 4 molecules; 0.03 eV in the final-state part alone). In tests on Al, Cu or Ru, a line moved by 0.02 eV on average and 0.07 at most with the holes twice as far apart, at the same coverage (6 holes, in PBEsol); by 0.01 eV on average and 0.02 at most with a finer k-mesh (6 holes, in PBEsol); by 0.04 eV on average and 0.14 at most with a cutoff of 600 eV and exact projectors (6 holes, in r²SCAN). At the top of a tall species the holes' distance moved one by 0.11 eV. No thicker slab of a metal was tested. No shift of a surface species from a free molecule was checked against measurements, and such a one also has the error of the face's vacuum level. The lines are for this coverage, and include the field of the species in the other cells. In three PBEsol tests outside metals, a quarter of the coverage moved a line by 0.14 to 0.37 eV, or 14 to 27% of the species' change to the vacuum level. A line also depends on its structure: bonds 0.02 Å shorter moved one molecule's Hf 4f by 0.22 eV.", "substrate": {"about": "Its own lines are of a hole in a supercell of 64 atoms of the bulk crystal, at the slab's calculated lattice. The scales' crystals have lattices of their own, so even a pure metal's line can differ a little from the one that sets its scale.", "binding_energy_eV": {"W 4f7/2": {"r²SCAN": 31.39, "RPBE": 31.39, "PBEsol": 31.39}}, "clean_face's_work_function_eV": {"r²SCAN": 4.92, "RPBE": 4.68, "PBEsol": 4.92}, "work_function_with_the_species_in_r²SCAN_eV": 4.92}, "lines": [{"line": "N 1s", "atom": "N1", "which_is": "N in N2, bonded to N, and to 3 W of the surface", "atoms_like_it_with_itself": 2, "bond_lengths_ang": {"N": [1.33], "surface W": [2.06, 2.21, 2.21]}, "height_over_the_clean_face's_outermost_heavy_atom_ang": 1.3, "binding_energy_eV": {"r²SCAN": 398.52, "RPBE": 398.57, "PBEsol": 398.77}, "shifts": [{"from": "free N2's N bonded to N", "eV": {"r²SCAN": -6.44, "RPBE": -6.43, "PBEsol": -6.2}, "initial-state_part_in_r²SCAN_eV": 0.09, "final-state_part_in_r²SCAN_eV": -6.53}], "in_r²SCAN": {"bader_charge_without_and_with_the_hole_e": [-0.81, -0.89], "species'_gain_of_bader_electrons_with_the_hole": 0.91, "correction_for_the_hole's_images_already_included_eV": 0.0}}, {"line": "W 4f7/2", "atom": "W2", "which_is": "surface W bonded to 10 W, and to 2 N of the species", "atoms_like_it_with_itself": 2, "bond_lengths_ang": {"W": "2.68 to 3.29", "species N": [2.21, 2.21]}, "height_over_the_clean_face's_outermost_heavy_atom_ang": 0.0, "binding_energy_eV": {"r²SCAN": 31.52, "RPBE": 31.5, "PBEsol": 31.5}, "shifts": [{"from": "the substrate's own line", "eV": {"r²SCAN": 0.13, "RPBE": 0.11, "PBEsol": 0.11}, "initial-state_part_in_r²SCAN_eV": 0.29, "final-state_part_in_r²SCAN_eV": -0.16}], "in_r²SCAN": {"bader_charge_without_and_with_the_hole_e": [0.33, -0.22], "correction_for_the_hole's_images_already_included_eV": 0.0}}, {"line": "W 4f7/2", "atom": "W3", "which_is": "surface W bonded to 10 W, and to N of the species", "atoms_like_it_with_itself": 2, "bond_lengths_ang": {"W": "2.70 to 3.19", "species N": [2.06]}, "height_over_the_clean_face's_outermost_heavy_atom_ang": 0.1, "binding_energy_eV": {"r²SCAN": 31.48, "RPBE": 31.47, "PBEsol": 31.47}, "shifts": [{"from": "the substrate's own line", "eV": {"r²SCAN": 0.09, "RPBE": 0.07, "PBEsol": 0.07}, "initial-state_part_in_r²SCAN_eV": 0.22, "final-state_part_in_r²SCAN_eV": -0.13}], "in_r²SCAN": {"bader_charge_without_and_with_the_hole_e": [0.33, -0.24], "correction_for_the_hole's_images_already_included_eV": 0.0}}], "agreement_of_the_functionals": {"shifts_whose_sign_they_agree_on": 2, "shifts_whose_sign_they_disagree_on": 0, "other_shifts_within_0.1_eV_of_zero_in_one_or_more": 1, "their_mean_span": "0.09 eV, or 4% of the shifts' mean size"}, "clean_face's_top_atoms'_binding_energies_in_r²SCAN_eV": ["W bonded to 10 W, 0.0 Å deep: 31.16", "W bonded to 14 W, 2.2 Å deep: 31.40"], "structure": {"about": "In Å, with z along the outward normal. The atoms with lines are numbered, and the rest of the species and the slab's nearest atoms follow.", "cell_ang": [[10.951, 0.0, 0.0], [-3.65, 10.325, 0.0], [0.0, 0.0, 18.0]], "atoms": ["N1 0.00 0.00 0.00", "W2 0.40 1.73 -1.32", "W3 1.32 -0.93 -1.28", "N -1.09 0.77 0.00", "W -2.41 1.70 -1.28", "W -1.50 -0.96 -1.32", "W 1.29 2.98 -3.52", "W 2.19 -3.49 -1.33", "W 4.01 -0.90 -1.33", "W 0.36 -2.19 -3.48", "W 2.19 0.39 -3.48", "W -0.54 0.38 -3.49", "W -0.55 4.29 -1.34", "W 3.14 1.69 -1.34", "W 2.19 4.25 -1.34", "W -1.45 2.96 -3.48", "W 3.10 -2.19 -3.50", "W -0.54 -3.52 -1.34"]}, "run_times": ["the ground state of a slab in VASP, in PBEsol and then RPBE and then r²SCAN (66 atoms): 4,580 s on 16 vCPUs (AMD EPYC).", "a core hole of a slab in VASP, in PBEsol and then RPBE and then r²SCAN, 3 runs (66 atoms): 4,580 to 5,815 s each on 16 vCPUs (AMD EPYC)."]}